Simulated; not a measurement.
{"material": "amorphous Sc₂O₃ on SiGe", "family": "amorphous insulators on silicon, germanium and other cubic channels", "design": {"channel": "SiGe", "host": "Sc", "guest": null, "share": 0.5, "nitrogen": 0}, "what": "one periodic stack of amorphous Sc₂O₃ and SiGe(001), with two interfaces", "formula": "Sc50Ge44O91Si44", "method": "A stack is periodic, with two abrupt interfaces on SiGe(001), and has no native oxide, interlayer, hydrogen or fixed charge. The insulator has just enough extra anions to take the electrons of the faces' cut bonds. The channel is an unstrained, ordered cell of eight atoms, and not a random alloy. The insulator was melted and quenched between the faces by the learned potential PET-MAD, with every mass set to 25 u, under restraints that keep the channel whole, its back bonds free of anions, the anions apart and the film unpolarised. Then r²SCAN relaxed it for up to about eight steps at one k-point, with the channel's inner planes held, and lined up the two sides by the potentials at their atoms. The insulator's edges are medians over 6 cells of the glass alone, which PET-MAD quenched and r²SCAN relaxed. They are from PBE0 with 1/ε∞ of exact exchange, in one snapshot of PET-MAD's zero-point and 300 K vibrations. The channel's edges are HSE06's at r²SCAN's lattice, with the valence edge raised as spin–orbit coupling raises r²SCAN's. The code is our DFT code, but for the channel's lattice and spin–orbit shift and the glass's ε∞, which are VASP's.", "check_against_measurements": {"summary": "This method failed its check, against internal photoemission from one group on 12 channels and photoemission from seven groups on silicon. Between channels, a change in the insulator's conduction edge over the channel's valence edge was 0.68 eV off (root mean square), where 0.5 was allowed and predicting no change gives 0.70. A change of insulator was 0.69 eV off for electrons, against 0.64, and 0.87 for holes, against 0.92. Without silica, both were about twice as far off as predicting no change. Against internal photoemission, the conduction edges of insulators other than silica lay 0.5 eV too low on silicon, on average, and 0.5 eV too high on germanium. Barriers for holes were 0.7 eV too high on average, and Al₂O₃'s and HfO₂'s on silicon 0.9 to 2.3 eV too high. Nine of the alloy channels weren't compared, SiGe among them. The channel's gap, which the barrier for electrons subtracts, is unchecked, as are the density, the permittivity and the bonds.", "properties": {}}, "caveats": ["The potential feels no long-range field, and it sets where the ions near the interface end up, and so the interface's dipole. Melting eight pairs again in r²SCAN moved their mean barriers by up to 0.7 eV, and the standard errors leave that out.", "A stack has a gap if r²SCAN gives it over 0.3 eV at its one k-point. The others are averaged in, and the mean is unsound if they are the majority.", "By our own rule, a cell is partly crystallised if its cations' strongest Bragg peak is over half a perfect crystal's. Glassy ones have 0.15 to 0.4 of it, and some lie between.", "The hybrid's gaps of these glasses can miss those of real films by about 2 eV either way. Silica's is 9.9 eV against a measured 8.9 (Afanas'ev and Stesmans, 2000)."], "this_stack": {"electron_barrier_ev": 2.006, "hole_barrier_ev": 2.89, "r2scan_gap_at_one_k_point_ev": 0.961}, "mean_of_all_stacks": {"electron_barrier_ev": 1.944, "hole_barrier_ev": 2.953, "percent_with_a_gap": 90.0}, "partly_crystallised": false, "strongest_bragg_peak_of_the_cations": 0.22, "mean_atom_of_the_channel_faces": {"bonds_to_insulator_anions": 2.062, "bonds_to_insulator_cations": 0.0, "bonds_along_the_face": 0.0, "share_with_under_four_bonds": 0.0}, "largest_force_left_ev_angstrom": 0.118, "quench_ps": 13.8, "structure_from_learned_potential": {"lattice_angstrom": [[11.106, 0.0, 0.0], [0.0, 11.106, 0.0], [0.0, 0.0, 30.998]], "sites_fractional": [["Si", 0.9809, 0.9967, 0.4467], ["Ge", 0.2841, 0.3038, 0.4519], ["Si", 0.034, 0.5289, 0.4498], ["Ge", 0.2497, 0.7354, 0.446], ["Si", 0.5294, 0.0371, 0.4481], ["Ge", 0.7435, 0.2412, 0.4409], ["Si", 0.5204, 0.4776, 0.4713], ["Ge", 0.7594, 0.7951, 0.4479], ["Si", 0.1311, 0.3902, 0.4027], ["Ge", 0.3833, 0.142, 0.4068], ["Si", 0.1222, 0.8799, 0.4065], ["Ge", 0.4007, 0.6145, 0.4062], ["Si", 0.6153, 0.3907, 0.4062], ["Ge", 0.8853, 0.1281, 0.3975], ["Si", 0.6178, 0.8915, 0.4004], ["Ge", 0.8806, 0.6333, 0.4086], ["Si", 0.0122, 0.2579, 0.3579], ["Ge", 0.2494, 0.0075, 0.362], ["Si", 0.0052, 0.7536, 0.36], ["Ge", 0.2573, 0.5123, 0.358], ["Si", 0.507, 0.258, 0.359], ["Ge", 0.7503, 0.0048, 0.3558], ["Si", 0.5032, 0.7518, 0.3589], ["Ge", 0.7488, 0.5074, 0.3615], ["Si", 0.1223, 0.125, 0.3135], ["Ge", 0.3778, 0.375, 0.3135], ["Si", 0.1223, 0.625, 0.3135], ["Ge", 0.3778, 0.875, 0.3135], ["Si", 0.6223, 0.125, 0.3135], ["Ge", 0.8778, 0.375, 0.3135], ["Si", 0.6223, 0.625, 0.3135], ["Ge", 0.8778, 0.875, 0.3135], ["Si", 0.0027, 0.0, 0.2687], ["Ge", 0.2472, 0.25, 0.2687], ["Si", 0.0027, 0.5, 0.2687], ["Ge", 0.2472, 0.75, 0.2687], ["Si", 0.5027, 0.0, 0.2687], ["Ge", 0.7472, 0.25, 0.2687], ["Si", 0.5027, 0.5, 0.2687], ["Ge", 0.7472, 0.75, 0.2687], ["Si", 0.1223, 0.375, 0.2239], ["Ge", 0.3778, 0.125, 0.2239], ["Si", 0.1223, 0.875, 0.2239], ["Ge", 0.3778, 0.625, 0.2239], ["Si", 0.6223, 0.375, 0.2239], ["Ge", 0.8778, 0.125, 0.2239], ["Si", 0.6223, 0.875, 0.2239], ["Ge", 0.8778, 0.625, 0.2239], ["Si", 0.0027, 0.25, 0.1791], ["Ge", 0.2472, 0.0, 0.1791], ["Si", 0.0027, 0.75, 0.1791], ["Ge", 0.2472, 0.5, 0.1791], ["Si", 0.5027, 0.25, 0.1791], ["Ge", 0.7472, 0.0, 0.1791], ["Si", 0.5027, 0.75, 0.1791], ["Ge", 0.7472, 0.5, 0.1791], ["Si", 0.1223, 0.125, 0.1344], ["Ge", 0.3778, 0.375, 0.1344], ["Si", 0.1223, 0.625, 0.1344], ["Ge", 0.3778, 0.875, 0.1344], ["Si", 0.6223, 0.125, 0.1344], ["Ge", 0.8778, 0.375, 0.1344], ["Si", 0.6223, 0.625, 0.1344], ["Ge", 0.8778, 0.875, 0.1344], ["Si", 0.0092, 0.9926, 0.0881], ["Ge", 0.253, 0.2423, 0.0876], ["Si", 0.9985, 0.504, 0.0911], ["Ge", 0.2523, 0.7432, 0.0885], ["Si", 0.5026, 0.0029, 0.0873], ["Ge", 0.7519, 0.2449, 0.0904], ["Si", 0.507, 0.4972, 0.0876], ["Ge", 0.7477, 0.7486, 0.0858], ["Si", 0.1191, 0.3759, 0.051], ["Ge", 0.3842, 0.1239, 0.0364], ["Si", 0.1222, 0.8571, 0.0416], ["Ge", 0.3915, 0.629, 0.0418], ["Si", 0.621, 0.3585, 0.0442], ["Ge", 0.8932, 0.1293, 0.0466], ["Si", 0.6246, 0.882, 0.0414], ["Ge", 0.8847, 0.622, 0.0402], ["Si", 0.0019, 0.2694, 0.0011], ["Ge", 0.259, 0.9689, 0.9958], ["Si", 0.0336, 0.7093, 0.9915], ["Ge", 0.2435, 0.4969, 0.0071], ["Si", 0.5384, 0.2231, 0.9898], ["Ge", 0.7578, 0.0203, 0.0003], ["Si", 0.4861, 0.7811, 0.9952], ["Ge", 0.7728, 0.4596, 0.0022], ["Sc", 0.6527, 0.2538, 0.5366], ["Sc", 0.4647, 0.3898, 0.7532], ["O", 0.1995, 0.7121, 0.8824], ["O", 0.1061, 0.9811, 0.6881], ["Sc", 0.9626, 0.3654, 0.7499], ["Sc", 0.4281, 0.2466, 0.6462], ["O", 0.7197, 0.4739, 0.9483], ["O", 0.9044, 0.5436, 0.7252], ["O", 0.8281, 0.0248, 0.6944], ["Sc", 0.1373, 0.608, 0.7684], ["O", 0.4424, 0.6959, 0.8264], ["O", 0.3875, 0.412, 0.4805], ["O", 0.3586, 0.37, 0.6949], ["O", 0.634, 0.3273, 0.7457], ["O", 0.2563, 0.5211, 0.8046], ["O", 0.5, 0.8578, 0.7507], ["Sc", 0.1464, 0.9372, 0.751], ["Sc", 0.6929, 0.5576, 0.5441], ["Sc", 0.6788, 0.0118, 0.6273], ["O", 0.315, 0.1335, 0.6824], ["O", 0.0195, 0.242, 0.5545], ["O", 0.8577, 0.6164, 0.5592], ["O", 0.8163, 0.2587, 0.4924], ["Sc", 0.5161, 0.3448, 0.8843], ["Sc", 0.8524, 0.7089, 0.7571], ["O", 0.6329, 0.1344, 0.4639], ["Sc", 0.7241, 0.4932, 0.7235], ["Sc", 0.7084, 0.1958, 0.7062], ["O", 0.1156, 0.4564, 0.7278], ["O", 0.6737, 0.0683, 0.5587], ["O", 0.4944, 0.2783, 0.9452], ["O", 0.6129, 0.6386, 0.5931], ["O", 0.9096, 0.1855, 0.8888], ["Sc", 0.4616, 0.7756, 0.622], ["Sc", 0.2956, 0.5463, 0.633], ["O", 0.5615, 0.7248, 0.9565], ["O", 0.0881, 0.2736, 0.7832], ["O", 0.2229, 0.7728, 0.767], ["O", 0.7342, 0.5184, 0.6563], ["O", 0.9845, 0.6238, 0.8027], ["O", 0.9914, 0.8164, 0.7333], ["Sc", 0.0828, 0.0552, 0.5511], ["Sc", 0.216, 0.347, 0.8236], ["Sc", 0.0063, 0.2698, 0.4955], ["Sc", 0.856, 0.5297, 0.8334], ["O", 0.0506, 0.9885, 0.8722], ["O", 0.0761, 0.2562, 0.6783], ["O", 0.2029, 0.4591, 0.8862], ["O", 0.9574, 0.9307, 0.545], ["Sc", 0.7773, 0.9372, 0.5365], ["O", 0.8639, 0.9179, 0.465], ["O", 0.998, 0.4595, 0.4947], ["Sc", 0.5458, 0.7144, 0.7132], ["Sc", 0.8376, 0.3393, 0.91], ["O", 0.7409, 0.582, 0.7839], ["O", 0.9323, 0.7036, 0.6456], ["Sc", 0.0183, 0.5197, 0.5593], ["Sc", 0.9553, 0.7784, 0.5829], ["O", 0.1841, 0.4428, 0.5857], ["O", 0.1319, 0.5968, 0.9787], ["O", 0.4799, 0.9716, 0.491], ["Sc", 0.0767, 0.795, 0.6708], ["O", 0.7206, 0.6916, 0.7084], ["O", 0.0769, 0.2189, 0.9596], ["O", 0.1438, 0.2245, 0.8654], ["O", 0.1571, 0.6293, 0.6684], ["O", 0.3746, 0.8635, 0.9776], ["Sc", 0.4938, 0.7901, 0.5084], ["Sc", 0.2275, 0.7927, 0.561], ["O", 0.5371, 0.6114, 0.4935], ["O", 0.0867, 0.6809, 0.5536], ["O", 0.8874, 0.3484, 0.98], ["O", 0.1826, 0.9892, 0.9453], ["Sc", 0.5682, 0.485, 0.6299], ["O", 0.0409, 0.085, 0.4828], ["O", 0.5031, 0.0765, 0.6222], ["Sc", 0.4484, 0.0464, 0.5601], ["O", 0.9643, 0.4259, 0.6191], ["O", 0.7959, 0.1663, 0.6345], ["O", 0.2772, 0.2154, 0.601], ["O", 0.6016, 0.3127, 0.6584], ["O", 0.1102, 0.8543, 0.6113], ["O", 0.0649, 0.098, 0.6138], ["O", 0.461, 0.6198, 0.6618], ["Sc", 0.0052, 0.5294, 0.6727], ["O", 0.4738, 0.2213, 0.5418], ["O", 0.3626, 0.2619, 0.8662], ["Sc", 0.6876, 0.2693, 0.8075], ["Sc", 0.227, 0.0219, 0.635], ["Sc", 0.0785, 0.5918, 0.9097], ["Sc", 0.7938, 0.3496, 0.6332], ["Sc", 0.3286, 0.3325, 0.5544], ["O", 0.0297, 0.0333, 0.7825], ["O", 0.1328, 0.63, 0.4607], ["O", 0.7624, 0.8683, 0.7765], ["O", 0.3248, 0.6789, 0.5932], ["O", 0.3229, 0.956, 0.8464], ["O", 0.6926, 0.3137, 0.8731], ["O", 0.7657, 0.1245, 0.7709], ["O", 0.6202, 0.4105, 0.502], ["Sc", 0.5814, 0.5787, 0.8166], ["Sc", 0.8814, 0.9786, 0.7526], ["O", 0.3304, 0.2706, 0.7772], ["O", 0.3066, 0.7768, 0.4982], ["O", 0.9951, 0.7351, 0.9425], ["O", 0.2562, 0.9894, 0.5638], ["O", 0.851, 0.3643, 0.8025], ["Sc", 0.1963, 0.899, 0.8876], ["Sc", 0.2322, 0.2988, 0.9176], ["O", 0.3432, 0.8866, 0.6584], ["O", 0.4165, 0.4146, 0.6057], ["O", 0.2076, 0.2743, 0.5011], ["O", 0.9396, 0.482, 0.8903], ["Sc", 0.1039, 0.2882, 0.612], ["Sc", 0.9951, 0.0645, 0.9276], ["Sc", 0.9643, 0.1115, 0.6662], ["O", 0.5343, 0.5577, 0.7464], ["O", 0.5488, 0.1138, 0.8124], ["Sc", 0.7412, 0.7105, 0.6412], ["O", 0.4795, 0.5234, 0.89], ["O", 0.6042, 0.8367, 0.6566], ["O", 0.8418, 0.3256, 0.7012], ["O", 0.5365, 0.3999, 0.8163], ["Sc", 0.3236, 0.5921, 0.8612], ["O", 0.6946, 0.3941, 0.5792], ["O", 0.6912, 0.7988, 0.5015], ["Sc", 0.368, 0.8378, 0.7971], ["Sc", 0.3744, 0.1225, 0.819], ["Sc", 0.4166, 0.9938, 0.7049], ["O", 0.3161, 0.0063, 0.7624], ["Sc", 0.623, 0.5993, 0.9183], ["O", 0.78, 0.8645, 0.5971], ["Sc", 0.6264, 0.9953, 0.7716], ["Sc", 0.2196, 0.2809, 0.7207], ["O", 0.6479, 0.1288, 0.9803], ["O", 0.8571, 0.9914, 0.9578], ["Sc", 0.0138, 0.1477, 0.8349], ["O", 0.2823, 0.3955, 0.9673], ["O", 0.7088, 0.6093, 0.8639], ["O", 0.4795, 0.8607, 0.5651], ["O", 0.5766, 0.0716, 0.7138]]}, "structure_after_r2scan": {"lattice_angstrom": [[11.106, 0.0, 0.0], [0.0, 11.106, 0.0], [0.0, 0.0, 30.998]], "sites_fractional": [["Si", 0.9733, 0.9875, 0.4455], ["Ge", 0.2732, 0.2965, 0.4505], ["Si", 0.0279, 0.5197, 0.4492], ["Ge", 0.2406, 0.7257, 0.4459], ["Si", 0.5207, 0.0275, 0.4481], ["Ge", 0.7375, 0.2305, 0.442], ["Si", 0.5096, 0.4674, 0.4688], ["Ge", 0.7525, 0.7891, 0.446], ["Si", 0.1261, 0.3854, 0.4014], ["Ge", 0.3767, 0.1369, 0.4073], ["Si", 0.118, 0.8722, 0.4069], ["Ge", 0.3967, 0.6121, 0.4068], ["Si", 0.6147, 0.381, 0.4069], ["Ge", 0.8813, 0.1237, 0.3974], ["Si", 0.6129, 0.8864, 0.3995], ["Ge", 0.8753, 0.6282, 0.4091], ["Si", 0.0078, 0.2542, 0.3574], ["Ge", 0.2454, 0.0026, 0.3619], ["Si", 0.0007, 0.7491, 0.3599], ["Ge", 0.2549, 0.5094, 0.3577], ["Si", 0.5028, 0.2533, 0.3592], ["Ge", 0.7465, 0.0007, 0.3554], ["Si", 0.4978, 0.748, 0.3582], ["Ge", 0.7453, 0.5019, 0.3613], ["Si", 0.1223, 0.125, 0.3135], ["Ge", 0.3778, 0.375, 0.3135], ["Si", 0.1223, 0.625, 0.3135], ["Ge", 0.3778, 0.875, 0.3135], ["Si", 0.6223, 0.125, 0.3135], ["Ge", 0.8778, 0.375, 0.3135], ["Si", 0.6223, 0.625, 0.3135], ["Ge", 0.8778, 0.875, 0.3135], ["Si", 0.0027, 0.0, 0.2687], ["Ge", 0.2472, 0.25, 0.2687], ["Si", 0.0027, 0.5, 0.2687], ["Ge", 0.2472, 0.75, 0.2687], ["Si", 0.5027, 0.0, 0.2687], ["Ge", 0.7472, 0.25, 0.2687], ["Si", 0.5027, 0.5, 0.2687], ["Ge", 0.7472, 0.75, 0.2687], ["Si", 0.1223, 0.375, 0.2239], ["Ge", 0.3778, 0.125, 0.2239], ["Si", 0.1223, 0.875, 0.2239], ["Ge", 0.3778, 0.625, 0.2239], ["Si", 0.6223, 0.375, 0.2239], ["Ge", 0.8778, 0.125, 0.2239], ["Si", 0.6223, 0.875, 0.2239], ["Ge", 0.8778, 0.625, 0.2239], ["Si", 0.0027, 0.25, 0.1791], ["Ge", 0.2472, 0.0, 0.1791], ["Si", 0.0027, 0.75, 0.1791], ["Ge", 0.2472, 0.5, 0.1791], ["Si", 0.5027, 0.25, 0.1791], ["Ge", 0.7472, 0.0, 0.1791], ["Si", 0.5027, 0.75, 0.1791], ["Ge", 0.7472, 0.5, 0.1791], ["Si", 0.1223, 0.125, 0.1344], ["Ge", 0.3778, 0.375, 0.1344], ["Si", 0.1223, 0.625, 0.1344], ["Ge", 0.3778, 0.875, 0.1344], ["Si", 0.6223, 0.125, 0.1344], ["Ge", 0.8778, 0.375, 0.1344], ["Si", 0.6223, 0.625, 0.1344], ["Ge", 0.8778, 0.875, 0.1344], ["Si", 0.0094, 0.991, 0.0887], ["Ge", 0.2531, 0.2418, 0.0882], ["Si", 0.9995, 0.5026, 0.0908], ["Ge", 0.2526, 0.74, 0.0885], ["Si", 0.5009, 0.003, 0.0881], ["Ge", 0.755, 0.2437, 0.092], ["Si", 0.5058, 0.4976, 0.0883], ["Ge", 0.7481, 0.7471, 0.087], ["Si", 0.1197, 0.3728, 0.0506], ["Ge", 0.3823, 0.1242, 0.0365], ["Si", 0.1206, 0.8529, 0.0419], ["Ge", 0.3867, 0.6218, 0.0404], ["Si", 0.6255, 0.3596, 0.0475], ["Ge", 0.8911, 0.1258, 0.0473], ["Si", 0.621, 0.8771, 0.0441], ["Ge", 0.8818, 0.6201, 0.0401], ["Si", 0.9998, 0.2662, 0.0021], ["Ge", 0.2597, 0.9641, 0.9985], ["Si", 0.0301, 0.704, 0.9918], ["Ge", 0.2399, 0.4882, 0.0036], ["Si", 0.5442, 0.2267, 0.9957], ["Ge", 0.75, 0.0142, 0.0042], ["Si", 0.4847, 0.7768, 0.9977], ["Ge", 0.7717, 0.4568, 0.0028], ["Sc", 0.6284, 0.2359, 0.5339], ["Sc", 0.4294, 0.387, 0.757], ["O", 0.1843, 0.6946, 0.884], ["O", 0.0868, 0.9564, 0.6871], ["Sc", 0.9319, 0.3447, 0.7489], ["Sc", 0.4066, 0.2281, 0.6431], ["O", 0.7174, 0.473, 0.9492], ["O", 0.8927, 0.5242, 0.727], ["O", 0.8237, 0.0264, 0.7059], ["Sc", 0.1021, 0.5979, 0.7639], ["O", 0.4201, 0.6882, 0.8284], ["O", 0.3757, 0.4035, 0.4778], ["O", 0.3257, 0.3631, 0.6904], ["O", 0.5873, 0.3109, 0.7436], ["O", 0.2353, 0.5197, 0.8024], ["O", 0.4762, 0.8434, 0.7519], ["Sc", 0.1183, 0.9109, 0.7513], ["Sc", 0.673, 0.5327, 0.5443], ["Sc", 0.6471, 0.9943, 0.6215], ["O", 0.2951, 0.1174, 0.6811], ["O", 0.0102, 0.2272, 0.5535], ["O", 0.8382, 0.5941, 0.5605], ["O", 0.807, 0.2456, 0.4939], ["Sc", 0.5073, 0.3381, 0.8906], ["Sc", 0.8292, 0.7081, 0.7554], ["O", 0.6242, 0.1238, 0.4654], ["Sc", 0.7034, 0.4743, 0.7318], ["Sc", 0.6806, 0.178, 0.7068], ["O", 0.1046, 0.4048, 0.7479], ["O", 0.654, 0.0536, 0.5572], ["O", 0.5151, 0.3012, 0.9534], ["O", 0.5921, 0.6188, 0.5936], ["O", 0.9161, 0.1815, 0.8961], ["Sc", 0.4367, 0.7536, 0.6226], ["Sc", 0.2691, 0.5163, 0.6371], ["O", 0.5611, 0.7223, 0.9587], ["O", 0.9939, 0.2705, 0.8035], ["O", 0.2019, 0.7548, 0.7696], ["O", 0.7278, 0.4998, 0.6562], ["O", 0.9607, 0.6146, 0.8035], ["O", 0.9894, 0.775, 0.7315], ["Sc", 0.0664, 0.0403, 0.5508], ["Sc", 0.1564, 0.3534, 0.8136], ["Sc", 0.9964, 0.2552, 0.4941], ["Sc", 0.8281, 0.5219, 0.831], ["O", 0.0356, 0.9706, 0.8804], ["O", 0.0498, 0.2345, 0.6818], ["O", 0.1737, 0.4398, 0.8805], ["O", 0.9411, 0.9155, 0.5449], ["Sc", 0.7626, 0.9268, 0.5338], ["O", 0.8548, 0.9122, 0.4643], ["O", 0.9882, 0.4461, 0.4932], ["Sc", 0.5304, 0.7011, 0.7141], ["Sc", 0.8249, 0.3331, 0.9108], ["O", 0.7142, 0.5975, 0.7849], ["O", 0.9056, 0.6968, 0.6437], ["Sc", 0.9983, 0.4985, 0.5582], ["Sc", 0.9355, 0.7623, 0.5807], ["O", 0.1626, 0.4248, 0.5879], ["O", 0.1238, 0.5892, 0.9785], ["O", 0.4683, 0.9587, 0.4904], ["Sc", 0.0633, 0.7652, 0.6698], ["O", 0.7042, 0.6777, 0.7064], ["O", 0.0763, 0.2097, 0.9622], ["O", 0.1665, 0.196, 0.8545], ["O", 0.1149, 0.5872, 0.6719], ["O", 0.3746, 0.8604, 0.9795], ["Sc", 0.4831, 0.7755, 0.5078], ["Sc", 0.2094, 0.7678, 0.5606], ["O", 0.5294, 0.5959, 0.4956], ["O", 0.0662, 0.6603, 0.553], ["O", 0.8874, 0.3471, 0.9806], ["O", 0.1779, 0.9797, 0.9488], ["Sc", 0.5498, 0.468, 0.6316], ["O", 0.032, 0.0712, 0.4834], ["O", 0.4745, 0.0599, 0.6187], ["Sc", 0.4203, 0.0279, 0.5568], ["O", 0.9362, 0.397, 0.6171], ["O", 0.7642, 0.1337, 0.6381], ["O", 0.2562, 0.2002, 0.6], ["O", 0.5797, 0.2926, 0.6566], ["O", 0.0929, 0.8322, 0.6104], ["O", 0.0465, 0.0801, 0.6139], ["O", 0.446, 0.6013, 0.6639], ["Sc", 0.9307, 0.5244, 0.6651], ["O", 0.45, 0.2047, 0.5404], ["O", 0.3701, 0.2312, 0.8823], ["Sc", 0.6447, 0.2635, 0.8069], ["Sc", 0.2078, 0.9978, 0.6342], ["Sc", 0.0585, 0.5805, 0.9086], ["Sc", 0.7651, 0.3189, 0.6328], ["Sc", 0.307, 0.3188, 0.5541], ["O", 0.0152, 0.013, 0.788], ["O", 0.1301, 0.6155, 0.4623], ["O", 0.7398, 0.8635, 0.7773], ["O", 0.2954, 0.657, 0.5984], ["O", 0.2957, 0.9443, 0.8484], ["O", 0.6833, 0.3075, 0.8715], ["O", 0.7276, 0.1211, 0.7757], ["O", 0.605, 0.393, 0.5006], ["Sc", 0.5569, 0.5745, 0.8191], ["Sc", 0.8501, 0.9947, 0.7655], ["O", 0.2909, 0.261, 0.7784], ["O", 0.2965, 0.7614, 0.4991], ["O", 0.9885, 0.729, 0.9429], ["O", 0.2365, 0.9697, 0.5639], ["O", 0.7826, 0.3823, 0.7878], ["Sc", 0.182, 0.8803, 0.8925], ["Sc", 0.2175, 0.2873, 0.9134], ["O", 0.3213, 0.8657, 0.6595], ["O", 0.3988, 0.3983, 0.6055], ["O", 0.1956, 0.2652, 0.4996], ["O", 0.9191, 0.4731, 0.8876], ["Sc", 0.0807, 0.2699, 0.6129], ["Sc", 0.9881, 0.0501, 0.9353], ["Sc", 0.9518, 0.0832, 0.6688], ["O", 0.5145, 0.5466, 0.7488], ["O", 0.5101, 0.1058, 0.8121], ["Sc", 0.7141, 0.7, 0.6378], ["O", 0.4626, 0.5171, 0.8915], ["O", 0.5816, 0.8219, 0.6552], ["O", 0.8089, 0.3097, 0.7007], ["O", 0.504, 0.3928, 0.8183], ["Sc", 0.302, 0.5745, 0.8598], ["O", 0.6708, 0.372, 0.579], ["O", 0.6799, 0.7908, 0.4989], ["Sc", 0.3415, 0.8286, 0.7985], ["Sc", 0.3344, 0.1224, 0.8289], ["Sc", 0.3896, 0.9749, 0.707], ["O", 0.2838, 0.9854, 0.7607], ["Sc", 0.6074, 0.5914, 0.9203], ["O", 0.7564, 0.8479, 0.5937], ["Sc", 0.5914, 0.9849, 0.7741], ["Sc", 0.206, 0.2591, 0.7176], ["O", 0.6456, 0.126, 0.9837], ["O", 0.846, 0.9761, 0.9617], ["Sc", 0.0092, 0.1251, 0.8423], ["O", 0.2729, 0.3957, 0.9601], ["O", 0.6877, 0.5981, 0.865], ["O", 0.4573, 0.8407, 0.5651], ["O", 0.5524, 0.0513, 0.7145]]}, "definitions": "The barrier for holes is the channel's valence edge less the insulator's, and that for electrons is the insulator's conduction edge less the channel's. By our own rule, the glass's valence edge passes over one filled level for every 20 anions, which in oxides usually puts it 0.2 to 0.7 eV under the highest, and with nitrogen can put it further. Its conduction edge passes over up to as many empty levels that are spread over fewer than ten atoms.", "run_times": ["r²SCAN and HSE06 on the channel's crystal in our DFT code (8 atoms): 40 s on 16 vCPUs (AMD EPYC).", "melt, quench and vibrations of the glass with PET-MAD, 6 runs (105 atoms): 959 to 2,937 s each on 4 vCPUs (AMD EPYC, Intel Xeon).", "r²SCAN relaxation of the glass in our DFT code, 6 runs (105 atoms): 75 to 466 s each on 16 vCPUs (AMD EPYC, Intel Xeon).", "levels of the glass in our DFT code, once with HSE06 and twice with dielectric-dependent PBE0, 6 runs (105 atoms): 253 to 497 s each on 16 vCPUs (AMD EPYC).", "melt and quench of the insulator on the channel with PET-MAD, 10 runs (229 atoms): 610 to 1,362 s each on 16 vCPUs (AMD EPYC, Intel Xeon).", "r²SCAN relaxation of the stack in our DFT code, 10 runs (229 atoms): 195 to 388 s each on 16 vCPUs (AMD EPYC, Intel Xeon)."]}